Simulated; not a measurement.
{"formula": "RbK3Np2Se6", "space_group": "C2/m", "property": "relaxed structure and formation energy", "method": {"name": "r²SCAN+rVV10", "program": "dft", "known_error": "On compounds of Pa to Cm in our tests, with or without rVV10, it missed over 50 measured formation enthalpies by 0.07 to 0.08 eV per atom and 147 volumes by 2.2% on average."}, "notes": ["A learned potential took the relaxation's first steps, and DFT finished it. No distortion of lower symmetry was looked for, except any that an order of spins or orbitals brings, so the crystal may be unstable against one.", "The values with spin–orbit coupling rest on a further run, with no atom moved and the spins started along c. All the others leave it out. With Pa to Cm we haven't tested the coupling's effect on the formation energy against measurement, and it can differ much between functionals and between programs.", "The hull is built from a list of measured and predicted phases of these elements, in the same method. Most of those were relaxed by a learned potential and then loosely by DFT, which in a few left the potential's cell as it was.", "In our tests the cohesive energies of Th to Cm missed by up to 1 eV per atom.", "A label such as K1 counts that element's sites, in the structure's order.", "The formation energy is relative to bcc Rb, bcc K, α-Np and trigonal Se.", "Our list of phases has no other structure of this formula, so none was compared.", "A partly filled 5f shell has several states in r²SCAN, and a calculation can end in one that is up to 0.1 eV per atom above the lowest, with another gap and another ranking of the magnetic orders.", "The moments on neptunium are the spins alone, without the orbital moment, which opposes the spin and is usually as large or larger. The real moments on neptunium, and their order, may be quite different, or they may vanish.", "Neptunium has no stable isotope, so this crystal is radioactive.", "With spin–orbit coupling a gap in r²SCAN+rVV10 is usually too narrow, so it needn't be nearer the real one than the gap without.", "r²SCAN+rVV10 can choose the wrong magnetic order, or give one to a crystal that really has none."], "caution": "Some of these results are doubtful; see the notes after them.", "structure": {"cell": {"a": 19.48, "b": 4.313, "c": 9.263, "beta": 104.09}, "sites": [["Rb", "2a", 0, 0, 0], ["K", "2c", 0, 0, 0.5], ["K", "4i", 0.3459, 0, 0.1636], ["Np", "4i", 0.3308, 0, 0.6641], ["Se", "4i", 0.1771, 0, 0.1362], ["Se", "4i", 0.1779, 0, 0.5563], ["Se", "4i", 0.4724, 0, 0.7249]], "relaxed_in": "r²SCAN+rVV10", "before_relaxation": {"source": "a calculated one from the Alexandria database", "space_group": "C2/m", "cell": {"a": 19.761, "b": 4.322, "c": 9.412, "beta": 104.58}, "sites": [["Rb", "2a", 0, 0, 0], ["K", "2c", 0, 0, 0.5], ["K", "4i", 0.3441, 0, 0.1636], ["Np", "4i", 0.3295, 0, 0.661], ["Se", "4i", 0.1769, 0, 0.1418], ["Se", "4i", 0.1788, 0, 0.5524], ["Se", "4i", 0.4703, 0, 0.7235]]}}, "values": {"formation_energy_eV_per_atom": -1.581, "energy_above_hull_meV_per_atom": 46, "cohesive_energy_eV_per_atom": 4.05, "band_gap_eV": 0.9, "gap_is_direct": true, "least_direct_gap_eV": 0.9, "density_g_per_cm3": 5.06, "volume_Å3_per_atom": 31.46, "magnetic_order": "antiferromagnetic", "kind_of_order_is_decided_in_this_method": true, "net_moment_μB_per_formula_unit": 0.0, "formation_energy_with_spin_orbit_eV_per_atom": -1.575, "band_gap_with_spin_orbit_eV": 0.77, "dimensions_of_bonding": 3, "is_polar": false, "nearest_neighbours_Å": {"Np–Se": 2.68, "K–Se": 3.13, "Rb–Se": 3.28}, "neighbours": {"Rb": "6 Se (4 at 3.28 and 2 at 3.37 Å) [RbSe₆ octahedron, angles 76 to 104°]", "K1": "6 Se (4 at 3.13 and 2 at 3.38 Å) [KSe₆ octahedron, angles 77 to 103°]", "K2": "6 Se at 3.23 to 3.49 Å [KSe₆ octahedron, angles 75 to 101°]", "Np": "6 Se at 2.68 to 2.95 Å [NpSe₆ octahedron, uneven bonds, angles 83 to 97°]", "Se1": "2 Np at 2.87 Å (97° apart), 3 K (1 at 3.23 and 2 at 3.46 Å) and 1 Rb at 3.37 Å", "Se2": "3 Np (1 at 2.90 and 2 at 2.95 Å) and 3 K (1 at 3.38 and 2 at 3.49 Å)", "Se3": "1 Np at 2.68 Å, 3 K (2 at 3.13 and 1 at 3.44 Å) and 2 Rb at 3.28 Å"}, "lowest_mixture_of_other_formulas": [{"formula": "K2NpSe3", "space_group": "C2/m", "share_of_atoms": 0.75, "formation_energy_eV_per_atom": -1.635, "structure_is_from": "Alexandria"}, {"formula": "Rb2NpSe3", "space_group": "C2/m", "share_of_atoms": 0.25, "formation_energy_eV_per_atom": -1.604, "structure_is_from": "Alexandria"}], "energy_above_that_mixture_meV_per_atom": 46}, "notes_on_the_results": {"notes": ["Through its 6 Se, Np shares edges with 4 Np. That count leaves out Rb and K.", "Its gap is called direct or indirect in the zone of the magnetic cell, which is twice as large as the crystal's primitive cell and folds its bands. r²SCAN puts the filled 5f levels of neptunium too high and the empty ones too low, so the real gap may be much wider than r²SCAN's.", "Its band edges weren't searched for again with spin–orbit coupling, so its gap with that may be too wide."]}, "run_times": {"relaxation_and_ground_state": ["The learned potential PET-OMat, first guess at the structure, which DFT may not use (12 atoms): 9 s on 4 vCPUs (AMD EPYC).", "r²SCAN+rVV10 single point (12 atoms, 24 k-points, spin-polarised): 2.9 min on 4 vCPUs (Intel Xeon).", "r²SCAN+rVV10 single point, 16 runs (spin-polarised): from 58 s (12 atoms, 96 k-points, light settings) to 19 min (24 atoms, 60 k-points) on 16 vCPUs, summing to 63 min.", "r²SCAN+rVV10 relaxation, 2 runs (12 atoms, spin-polarised): 2.2 min (108 k-points, 2 steps) and 3.4 min (60 k-points, 7 steps) on 16 vCPUs (Intel Xeon).", "r²SCAN+rVV10 relaxation (24 atoms, 36 k-points, spin-polarised, 5 steps): 24 min on 32 vCPUs (Intel Xeon).", "r²SCAN+rVV10 relaxation, with its SCF unconverged (24 atoms, 36 k-points, spin-polarised): 10 min on 16 vCPUs (Intel Xeon).", "r²SCAN+rVV10 single point with band energies, 3 runs (24 atoms, spin-polarised): from 6.8 min (18 k-points, bands at 11 k-points) to 18 min (60 k-points, bands at 29 k-points) on 16 vCPUs (Intel Xeon), summing to 41 min.", "r²SCAN+rVV10+SOC single point with band energies (24 atoms, 18 k-points, bands at 11 k-points): 35 min on 16 vCPUs (Intel Xeon).", "Together these used 54 vCPU-hours."]}}